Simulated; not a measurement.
{"material": "amorphous Ge₃₂Sb₅Te₆₃", "family": "selector and phase-change alloys", "design": {"base": "Te", "second": "Sb", "second_percent": 5, "third": "Ge", "third_percent": 32, "fourth": null, "fourth_percent": 0}, "nominal_atomic_percent": {"Ge": 32.0, "Sb": 5.0, "Te": 63.0}, "method": "One cell of this glass, which learned potentials quenched from the melt and DFT then relaxed. One cell's values scatter about the glass's. The melts were cooled under a load, which was chosen to bring six trial glasses near their measured densities. So fast a quench leaves more disorder than a real glass has, and the composition may really crystallise or unmix. VASP then calculated the cells in r²SCAN+rVV10 at one k-point, without spin. A cell counts as relaxed if no force is over 0.15 eV/Å. A learned potential proposes how the ions follow a strain or a field, and directions in which it slides are pinned. That can leave one cell's modulus a fifth too high. The moduli are Voigt's averages, an upper bound. Neighbours are counted within 0.4 Å of the sum of their covalent radii but not across four-membered rings, and their means are over the atoms. The mean bond length averages each kind of bond's median. The formation energy is from the elements' crystals and molecules, whose runs had their own cutoff and k-meshes, with no correction. The electrons' responses are plain r²SCAN's. The spectrum is of independent electrons on a finer mesh, with the empty bands raised by HSE06's shift. Tauc's line is fitted where α is 100,000 to 400,000 per cm. The index is at 1550 nm, from that spectrum alone. The index leaves out the defects' absorption, below the Tauc gap or under 0.25 eV in r²SCAN. A nearly gapless cell's index can be a fifth from the others'.", "check_against_measurements": {"summary": "Against measurements on chalcogenide films and glasses, this method's mean error, and its root-mean-square error in a change, were: density 3% low and 4% (32 cases, and 1 with no value); Young's modulus 14% low and 20% (32 cases); index 7% high and 11% (18 cases); dielectric constant κ 4% high and 24% (8 cases, and 2 with no value); Tauc gap 22% low and 29% (27 cases). Over amorphous materials of all sorts, they were 1% high and 2% for 50 bond lengths, and 1% high and 13% for 53 coordination numbers. Between like materials the Tauc gap did no better than predicting no change. There were too few cases to judge dielectric constant κ. No formation energy or thermal conductivity was compared.", "properties": {"density": {"bar": "met", "least_change_taken_as_resolved": "10%"}, "Young's modulus": {"bar": "missed, with an error in a change of 20%, against a bar of 13% and 44% for predicting no change", "least_change_taken_as_resolved": "22%"}, "refractive index": {"bar": "missed, with an error in a change of 11%, against a bar of 3.5% and 22% for predicting no change", "least_change_taken_as_resolved": "13%"}, "mean bond length": {"bar": "missed, with an error in a change of 2.7% among films, against a bar of 2% and 22% for predicting no change", "least_change_taken_as_resolved": "4%"}, "mean coordination number": {"bar": "missed, with an error in a change of 13% (15% among films), against a bar of 10% and 69% for predicting no change", "least_change_taken_as_resolved": "17%"}}, "failed": {"Tauc gap, between like materials": "an error in a change of 29%, against a bar of 9% and 24% for predicting no change"}}, "doubts": ["Its gap in r²SCAN is under 0.25 eV on the spectrum's finer mesh, and defect levels often inflate such a cell's ε∞, which here is 15.5."], "atoms_in_the_cell": {"Ge": 32, "Sb": 4, "Te": 62}, "density_g_per_cm3": 5.402, "youngs_modulus_gpa": 22.671, "mean_coordination": 2.796, "mean_bond_length_angstrom": 2.702, "formation_energy_ev_per_atom": 0.042, "static_dielectric_constant": 25.691, "refractive_index": 4.424, "tauc_gap_ev": 0.511, "bulk_modulus_gpa": 17.811, "shear_modulus_gpa": 8.802, "electronic_dielectric_constant": 15.527, "hse06_gap_between_levels_at_gamma_ev": 0.59, "failures": [], "structure_from_the_learned_potential": {"cubic_cell_side_angstrom": 14.772, "positions_angstrom": {"Ge": [[3.356, 6.364, 8.519], [3.629, 13.224, 3.39], [13.911, 8.057, 8.586], [12.675, 8.83, 12.159], [7.9, 5.107, 13.282], [12.811, 1.759, 12.801], [12.022, 8.058, 4.708], [12.341, 10.143, 0.618], [8.208, 10.407, 5.296], [5.329, 0.0, 8.986], [4.67, 6.621, 13.237], [9.585, 6.253, 10.049], [10.311, 8.32, 13.147], [11.613, 5.978, 6.208], [8.328, 10.115, 1.228], [8.25, 0.144, 11.174], [7.905, 1.884, 0.052], [0.604, 14.597, 4.581], [2.043, 14.515, 8.186], [10.358, 13.232, 7.645], [0.75, 11.001, 2.818], [8.249, 13.966, 2.499], [5.781, 13.777, 2.071], [0.722, 0.04, 12.552], [1.584, 7.114, 11.635], [7.066, 8.217, 11.524], [1.347, 6.328, 5.262], [0.959, 3.782, 13.088], [12.134, 0.162, 9.861], [0.583, 7.815, 0.288], [5.808, 2.981, 3.413], [7.669, 11.603, 9.329]], "Sb": [[4.351, 10.157, 1.392], [0.207, 2.414, 1.877], [5.724, 6.33, 5.55], [3.33, 2.99, 6.565]], "Te": [[14.211, 10.463, 13.64], [6.313, 8.436, 3.015], [2.956, 4.914, 11.455], [2.136, 1.486, 14.154], [7.612, 7.648, 7.407], [10.588, 9.579, 6.536], [7.571, 1.291, 8.761], [9.459, 11.752, 3.237], [5.521, 4.37, 7.669], [2.254, 12.399, 1.149], [12.258, 3.676, 5.13], [12.214, 11.87, 6.474], [10.287, 12.845, 10.222], [1.306, 4.76, 7.6], [11.15, 0.864, 7.392], [14.714, 1.958, 10.889], [7.906, 12.74, 6.771], [9.696, 7.89, 2.366], [7.086, 8.057, 14.101], [4.148, 13.534, 6.967], [13.17, 14.041, 13.446], [7.46, 4.954, 2.809], [6.891, 5.749, 10.75], [9.889, 3.796, 8.84], [2.736, 8.629, 13.509], [8.96, 1.111, 4.129], [1.638, 5.24, 0.694], [4.383, 5.449, 0.837], [5.952, 13.095, 10.873], [12.933, 3.407, 0.058], [5.489, 1.559, 1.129], [1.623, 8.466, 9.416], [12.491, 5.846, 8.77], [2.734, 0.942, 3.56], [12.936, 11.276, 2.846], [6.105, 12.073, 0.073], [1.096, 12.086, 5.2], [7.024, 2.475, 12.485], [10.264, 11.114, 14.208], [3.269, 1.49, 9.739], [2.093, 12.788, 11.672], [9.337, 3.806, 1.129], [6.415, 1.124, 5.164], [14.479, 8.513, 6.053], [12.048, 7.559, 0.894], [13.94, 6.469, 12.237], [9.25, 9.259, 10.656], [0.198, 1.008, 6.85], [1.678, 8.569, 2.731], [0.62, 12.666, 9.387], [5.76, 9.92, 8.208], [10.49, 5.504, 12.481], [3.606, 4.394, 4.014], [14.051, 4.825, 3.39], [9.315, 14.485, 0.142], [9.099, 5.123, 6.471], [13.382, 0.373, 3.017], [10.689, 1.965, 11.318], [12.758, 10.041, 9.825], [3.518, 7.937, 6.224], [5.194, 10.851, 4.047], [4.812, 9.296, 10.736]]}}, "structure_relaxed_by_dft": {"cubic_cell_side_angstrom": 14.882, "positions_angstrom": {"Ge": [[3.467, 6.316, 8.647], [3.808, 13.317, 3.283], [13.993, 8.1, 8.636], [12.723, 8.835, 12.276], [7.892, 5.16, 13.358], [12.893, 1.7, 12.814], [12.076, 8.159, 4.738], [12.479, 10.247, 0.645], [8.284, 10.4, 5.322], [5.4, 14.737, 9.047], [4.668, 6.597, 13.458], [9.596, 6.352, 10.093], [10.351, 8.362, 13.404], [11.723, 6.041, 6.239], [8.476, 10.26, 1.279], [8.347, 0.094, 11.197], [7.993, 1.971, 0.001], [0.651, 14.724, 4.559], [2.052, 14.591, 8.187], [10.333, 13.406, 7.653], [0.819, 11.075, 2.839], [8.35, 14.136, 2.561], [5.907, 13.995, 2.03], [0.789, 14.845, 12.536], [1.534, 7.073, 11.734], [6.96, 8.329, 11.743], [1.432, 6.519, 5.351], [0.995, 3.64, 13.12], [12.226, 0.186, 9.882], [0.551, 7.883, 0.35], [5.845, 2.997, 3.448], [7.788, 11.664, 9.422]], "Sb": [[4.488, 10.274, 1.381], [0.144, 2.484, 1.851], [5.787, 6.38, 5.631], [3.401, 2.941, 6.643]], "Te": [[14.291, 10.524, 13.688], [6.509, 8.518, 3.254], [2.916, 4.888, 11.472], [2.296, 1.388, 14.093], [7.652, 7.79, 7.471], [10.679, 9.644, 6.638], [7.565, 1.255, 8.823], [9.555, 11.895, 3.261], [5.56, 4.396, 7.787], [2.365, 12.4, 1.096], [12.334, 3.734, 5.094], [12.188, 11.997, 6.496], [10.344, 13.015, 10.258], [1.413, 4.792, 7.615], [11.356, 0.843, 7.371], [14.867, 1.908, 10.929], [7.869, 12.776, 6.806], [9.759, 8.017, 2.516], [6.783, 8.239, 14.327], [4.155, 13.509, 7.029], [13.323, 14.043, 13.391], [7.436, 5.006, 2.819], [6.937, 5.853, 10.843], [9.911, 3.847, 8.964], [2.731, 8.578, 13.614], [8.979, 1.11, 4.309], [1.575, 5.295, 0.673], [4.32, 5.52, 1.0], [6.069, 13.174, 11.035], [12.975, 3.339, 14.867], [5.583, 1.646, 1.114], [1.605, 8.372, 9.462], [12.64, 5.88, 8.781], [2.814, 0.868, 3.507], [13.13, 11.42, 2.854], [6.2, 12.259, 0.068], [1.105, 12.23, 5.226], [7.132, 2.619, 12.542], [10.411, 11.241, 14.373], [3.341, 1.384, 9.762], [2.097, 12.794, 11.547], [9.384, 3.822, 1.226], [6.363, 1.061, 5.157], [14.55, 8.648, 6.129], [12.128, 7.644, 0.95], [14.0, 6.446, 12.318], [9.094, 9.529, 11.013], [0.364, 1.155, 6.781], [1.722, 8.625, 2.756], [0.519, 12.775, 9.321], [5.798, 10.077, 8.3], [10.499, 5.592, 12.581], [3.624, 4.339, 4.088], [14.265, 4.797, 3.408], [9.365, 14.652, 0.166], [9.198, 5.238, 6.553], [13.509, 0.385, 3.031], [10.734, 2.01, 11.392], [12.859, 10.071, 9.938], [3.574, 8.003, 6.35], [5.137, 10.948, 4.078], [4.744, 9.375, 10.77]]}}, "run_times": ["melt and quench on a learned NEP in LAMMPS, and an anneal on PET-MAD-S 1.6, 6 runs (98 to 102 atoms): 784 to 1,367 s each on 4 vCPUs (AMD EPYC).", "r²SCAN+rVV10 relaxation in VASP, 6 runs (98 to 102 atoms): 560 to 3,767 s each on 16 vCPUs (AMD EPYC, Intel Xeon).", "r²SCAN response to a field in VASP, 3 runs (98 to 102 atoms): 2,365 to 2,916 s each on 16 vCPUs (AMD EPYC).", "r²SCAN+rVV10 force constants in VASP, 3 runs (98 to 102 atoms): 559 to 620 s each on 16 vCPUs (AMD EPYC, Intel Xeon).", "r²SCAN+rVV10 elastic constants in VASP, 6 runs (98 to 102 atoms): 844 to 2,329 s each on 16 vCPUs (AMD EPYC, Intel Xeon).", "HSE06 levels in VASP, 4 runs (98 to 102 atoms): 150 to 270 s each on 16 vCPUs (AMD EPYC, Intel Xeon).", "r²SCAN optical spectrum in VASP, 4 runs (98 to 102 atoms): 568 to 1,004 s each on 16 vCPUs (AMD EPYC, Intel Xeon).", "r²SCAN response to a field in VASP, with no result: 138 s on 16 vCPUs (AMD EPYC)."]}